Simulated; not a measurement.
{"formula": "Zr3FeAu", "space_group": "Fmmm", "property": "relaxed structure and formation energy", "method": {"name": "r²SCAN", "program": "our DFT code", "known_error": "On magnetic metals in our tests, it missed measured formation enthalpies by 0.08 eV per atom and volumes by 2% on average. Its competing phases and elements may have used any of our builds. Put on one zero, their energies agreed within 0.13 meV per atom in nine of ten, but about one magnetic run in fifty ended in another state."}, "notes": ["A learned potential took the relaxation's first steps, and DFT finished it. No distortion of lower symmetry was looked for, except any that an order of spins or orbitals brings, so the crystal may be unstable against one.", "The values with spin–orbit coupling rest on a further run, with no atom moved and the spins started along c. All the others leave it out. In our tests on six compounds, our DFT code and VASP differed by 0.01 eV per atom on average in the coupling's effect on the formation energy.", "The hull is built from a list of measured and predicted phases of these elements, in the same method. Most of those were relaxed by a learned potential and then loosely by DFT, which in a few left the potential's cell as it was.", "In our tests the cohesive energies of 22 transition metals missed by 0.4 eV per atom on average, and a compound carries its elements' errors in proportion.", "The states at the Fermi level are averaged over about 0.1 eV.", "A label such as Zr1 counts that element's sites, in the structure's order.", "The formation energy is relative to ω-Zr (lower in r²SCAN than its usual form), ferromagnetic bcc Fe and fcc Au.", "Our list of phases has no other structure of this formula, so none was compared.", "r²SCAN puts the magnetic metals Cr, Fe and Co too low in energy beside many of their compounds, so one that has been made can seem unstable, most of all where that element is among its competing phases. In our tests, the formation energies of CoSb, Co₂P, Zr₂Co, HfCo₂, FeGe, FeSi and Cr₃Si lay about 0.1 to 0.2 eV per atom above measured ones, but those of Pt's alloys with Cr or Fe (CrPt₃, FePt, FePt₃ and Fe₃Pt) lay about as far below."], "caution": "Some of these results are doubtful; see the notes after them.", "values": {"formation_energy_eV_per_atom": -0.184, "energy_above_hull_meV_per_atom": 162, "cohesive_energy_eV_per_atom": 5.22, "band_gap_eV": 0.0, "states_at_fermi_level_per_eV_per_atom": 0.89, "unenhanced_sommerfeld_coefficient_mJ_per_K2_per_mol_of_atoms": 2.1, "density_g_per_cm3": 8.83, "volume_Å3_per_atom": 19.79, "magnetic_order": "antiferromagnetic", "kind_of_order_is_decided_in_this_method": false, "net_moment_μB_per_formula_unit": 0.0, "formation_energy_with_spin_orbit_eV_per_atom": -0.199, "band_gap_with_spin_orbit_eV": 0.0, "states_at_fermi_level_with_spin_orbit_per_eV_per_atom": 0.9, "dimensions_of_bonding": 3, "is_polar": false, "nearest_neighbours_Å": {"Zr–Fe": 2.53, "Au–Au": 2.6}, "neighbours": {"Zr1": "4 Fe at 2.83 Å, 10 Zr at 3.19 to 3.49 Å and 2 Au at 3.19 Å", "Zr2": "2 Fe at 2.53 Å (70° apart), 2 Au at 2.88 Å and 8 Zr at 3.19 to 3.57 Å", "Fe": "8 Zr (4 at 2.53 and 4 at 2.83 Å) and 2 Fe at 2.89 Å", "Au": "1 Au at 2.60 Å and 6 Zr (4 at 2.88 and 2 at 3.19 Å) [1 more Au at 3.18 Å]"}, "lowest_mixture_of_other_formulas": [{"formula": "Zr3Au", "space_group": "Pm-3n", "share_of_atoms": 0.4, "formation_energy_eV_per_atom": -0.375, "structure_is_from": "the Materials Project"}, {"formula": "Zr2Au", "space_group": "I4/mmm", "share_of_atoms": 0.3, "formation_energy_eV_per_atom": -0.452, "structure_is_from": "the Materials Project"}, {"formula": "ZrFe2", "space_group": "Fd-3m", "share_of_atoms": 0.3, "formation_energy_eV_per_atom": -0.199, "structure_is_from": "the Materials Project"}], "energy_above_that_mixture_meV_per_atom": 162}, "structure": {"cell": {"a": 5.778, "b": 9.156, "c": 14.964}, "sites": [["Zr", "8i", 0, 0, 0.1947], ["Zr", "16m", 0, 0.1744, 0.3807], ["Fe", "8f", 0.25, 0.25, 0.25], ["Au", "8g", 0.2247, 0, 0]], "relaxed_in": "r²SCAN", "before_relaxation": {"source": "a calculated one from the Alexandria database", "space_group": "Fmmm", "cell": {"a": 5.804, "b": 9.176, "c": 15.133}, "sites": [["Zr", "8i", 0, 0, 0.1939], ["Zr", "16m", 0, 0.1736, 0.3801], ["Fe", "8f", 0.25, 0.25, 0.25], ["Au", "8g", 0.226, 0, 0]]}}, "notes_on_the_results": {"notes": ["The magnetic order is undecided, since the lowest states are too close to rank with confidence. DFT often gives a metal weak moments that the real one lacks, so this one's may not be real."]}, "run_times": {"relaxation_and_ground_state": ["The learned potential PET-OMat, first guess at the structure, which DFT may not use (10 atoms): 11 s on 4 vCPUs (AMD EPYC).", "Our DFT code, r²SCAN single point, 9 runs (10 atoms): from 14 s (189 k-points, light settings) to 2.1 min (189 k-points, spin-polarised, light settings) on 4 vCPUs (Intel Xeon), summing to 7.9 min.", "Our DFT code, r²SCAN single point, 17 runs (spin-polarised): from 13 s (20 atoms, 96 k-points, light settings) to 2.4 min (10 atoms, 504 k-points) on 16 vCPUs, summing to 17 min.", "Our DFT code, r²SCAN relaxation, 3 runs (10 atoms, 192 k-points, spin-polarised): from 60 s (7 steps) to 2.1 min (13 steps) on 16 vCPUs, summing to 4.7 min.", "Our DFT code, r²SCAN single point, 3 runs (10 atoms, spin-polarised, light settings): from 90 s (192 k-points) to 94 s (189 k-points) on 4 vCPUs (Intel Xeon), summing to 4.6 min.", "Our DFT code, r²SCAN single point with band energies (20 atoms, 252 k-points, bands at 111 k-points, spin-polarised): 80 s on 16 vCPUs (AMD EPYC).", "Our DFT code, r²SCAN single point with density of states (20 atoms, 50 k-points, 400-point k-mesh for the density of states, spin-polarised): 2.5 min on 16 vCPUs (AMD EPYC).", "Our DFT code, r²SCAN+SOC single point with density of states (20 atoms, 50 k-points, 400-point k-mesh for the density of states): 2.5 min on 16 vCPUs (AMD EPYC).", "Together these used 8.3 vCPU-hours."]}}